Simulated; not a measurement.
{"formula": "BaAg2SiTe2Se2", "space_group": "C2", "property": "relaxed structure and formation energy", "method": {"name": "r²SCAN+rVV10", "program": "dft"}, "notes": ["A learned potential took the relaxation's first steps, and DFT finished it. No distortion of lower symmetry was looked for, except any that an order of spins or orbitals brings, so the crystal may be unstable against one.", "The values with spin–orbit coupling rest on a further run, with no atom moved. All the others leave it out.", "The hull is built from a list of measured and predicted phases of these elements, in the same method. Most of those were relaxed by a learned potential and then loosely by DFT, which in a few left the potential's cell as it was.", "In our tests the cohesive energies of 22 transition metals missed by 0.4 eV per atom on average, and a compound carries its elements' errors in proportion.", "Our list of phases has no other structure of this formula, so none was compared.", "r²SCAN+rVV10 puts Cu's and Ag's filled d levels too high, so such a compound's gap is typically 0.6 to 1.1 eV too narrow, and can close."], "caution": "Some of these results are doubtful; see the notes after them.", "structure": {"cell": {"a": 11.036, "b": 7.251, "c": 7.378, "beta": 129.51}, "sites": [["Ag", "4c", 0.3192, 0, 0.3288], ["Ba", "2a", 0, 0.5458, 0], ["Si", "2b", 0, 0.9885, 0.5], ["Te", "4c", 0.1451, 0.1965, 0.8532], ["Se", "4c", 0.1677, 0.8161, 0.4886]], "relaxed_in": "r²SCAN+rVV10", "before_relaxation": {"source": "a calculated one from the Open Quantum Materials Database", "space_group": "C2", "cell": {"a": 11.32, "b": 7.372, "c": 7.369, "beta": 129.62}, "sites": [["Ag", "4c", 0.2499, 0, 0.2624], ["Ba", "2a", 0, 0.5106, 0], ["Si", "2b", 0, 0.9753, 0.5], ["Te", "4c", 0.1558, 0.1885, 0.8498], ["Se", "4c", 0.1558, 0.8042, 0.4668]]}}, "values": {"formation_energy_eV_per_atom": -0.752, "energy_above_hull_meV_per_atom": 47, "cohesive_energy_eV_per_atom": 3.73, "band_gap_eV": 0.39, "gap_is_direct": true, "least_direct_gap_eV": 0.39, "density_g_per_cm3": 5.79, "volume_Å3_per_atom": 28.47, "magnetic_order": "none", "formation_energy_with_spin_orbit_eV_per_atom": -0.747, "band_gap_with_spin_orbit_eV": 0.41, "least_direct_gap_with_spin_orbit_eV": 0.41, "dimensions_of_bonding": 3, "is_polar": true, "nearest_neighbours_Å": {"Si–Se": 2.28, "Si–Te": 2.51, "Ag–Se": 2.62, "Ba–Se": 3.43}, "neighbours": {"Ag": "2 Se at 2.62 and 2.91 Å, 2 Te at 2.73 and 3.07 Å and 1 Ag at 3.08 Å [AgSe₂Te₂, with angles of 88 to 169°]", "Ba": "4 Se (2 at 3.43 and 2 at 3.58 Å) and 4 Te at 3.51 Å [BaSe₄Te₄ triangular dodecahedron]", "Si": "2 Se at 2.28 Å (113° apart) and 2 Te at 2.51 Å [SiSe₂Te₂ tetrahedron, angles 106 to 113°]", "Te": "1 Si at 2.51 Å, 2 Ag at 2.73 and 3.07 Å and 2 Ba at 3.51 Å", "Se": "1 Si at 2.28 Å, 2 Ag at 2.62 and 2.91 Å and 2 Ba at 3.43 and 3.58 Å"}, "shortest_distances_of_other_pairs_Å": {"Ag–Si": 3.86}, "lowest_mixture_of_other_formulas": [{"formula": "Ag8SiTe6", "space_group": "Pmn2_1", "share_of_atoms": 0.469, "formation_energy_eV_per_atom": -0.085, "structure_is_from": "Alexandria"}, {"formula": "Ba2SiSe4", "space_group": "P2_1/m", "share_of_atoms": 0.438, "formation_energy_eV_per_atom": -1.718, "structure_is_from": "the Materials Project"}, {"formula": "SiTe2", "space_group": "P2_1/c", "share_of_atoms": 0.094, "formation_energy_eV_per_atom": -0.082, "structure_is_by_analogy": true}], "energy_above_that_mixture_meV_per_atom": 47}, "notes_on_the_results": {"notes": ["With a gap as narrow as this crystal's, r²SCAN+rVV10 can put the wrong valley lowest, as it does in Ge.", "The crystal's relaxation moved far from the starting structure.", "Through its 2 Te and 2 Se, Ag shares edges with 4 Ba, and corners with 4 Ag (Ag–Se/Te–Ag 139°) and 4 Si. Through its 4 Te and 4 Se, Ba shares edges with 8 Ag and 2 Si, and corners with 8 Ba and 4 Si. Through its 2 Te and 2 Se, Si shares edges with 2 Ba, and corners with 8 Ag and 4 Ba.", "The formation energy is relative to fcc Ag, bcc Ba, diamond Si, trigonal Te and trigonal Se.", "No moments survive from a start with parallel spins.", "The band gap is direct, at the zone-boundary point k = (1, 0, 0). Here k is in the reciprocal axes of the conventional cell.", "Spin–orbit coupling changes the gap by at most a third, and on average narrows the direct gaps by under a third of the least one, so the bands are taken not to be inverted by it."], "on_the_method": {"known_error": "On compounds with a large volume per atom in our tests, it missed measured formation enthalpies by 0.06 eV per atom and volumes by 1.7% on average. Its competing phases and elements may have used any of our builds. Put on one zero, their energies agreed within 0.13 meV per atom in nine of ten, but about one magnetic run in fifty ended in another state."}}, "run_times": {"relaxation_and_ground_state": ["The learned potential PET-MAD, first guess at the structure, which DFT may not use (8 atoms): 13 s on 4 vCPUs (AMD EPYC).", "r²SCAN+rVV10 single point, 6 runs (8 atoms): from 8 s (60 k-points) to 26 s (192 k-points) on 4 vCPUs (Intel Xeon), summing to 92 s.", "r²SCAN+rVV10 relaxation (8 atoms, 96 k-points, 13 steps): 29 s on 16 vCPUs (AMD EPYC).", "r²SCAN+rVV10 single point with band energies (8 atoms, 105 k-points, bands at 150 k-points): 25 s on 16 vCPUs (Intel Xeon).", "r²SCAN+rVV10 single point with band energies (8 atoms, 105 k-points, bands at 5 k-points): 12 s on 4 vCPUs (Intel Xeon).", "r²SCAN+rVV10+SOC single point with band energies, 2 runs (8 atoms, 60 k-points): 9 s (bands at 10 k-points) and 17 s (with a search for the band edges over many further k-points) on 16 vCPUs (AMD EPYC).", "Together these used 29 vCPU-minutes."]}}